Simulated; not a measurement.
{"formula": "Pb2V2O5(SeO3)2", "space_group": "P-1", "property": "relaxed structure and ground state", "method": {"name": "AM05", "program": "VASP 6.6.1", "in_general": "The crystal is relaxed with density functional theory in VASP, a plane-wave PAW code, using AM05, a GGA functional, with spin. DFT starts from a learned potential's guess (PET-MAD or PET-OMat) where that lies near the starting structure, and from the starting structure too where the guess goes far. A few collinear magnetic orders are tried wherever a moment survives, and the relaxation keeps the starting symmetry unless such an order lowers it. All this is at 0 K, for perfectly ordered crystals, without zero-point energy, spin–orbit coupling, a Hubbard U or long-range dispersion forces. VASP gives the energies, forces and stresses, and our own optimiser moves the atoms and the cell, with the stress corrected for the finite cutoff.", "caveats": ["Spin–orbit coupling, which is left out, may narrow this gap. In our tests on 186 insulators with lead, pooled over methods from PBE and r²SCAN to hybrids and G₀W₀, it took 0.3 eV off the gap in the median, and up to 1.4."]}, "structure": {"cell": {"a": 6.877, "b": 7.204, "c": 9.91, "alpha": 97.16, "beta": 93.33, "gamma": 95.5}, "sites": [["Pb", "2i", 0.1285, 0.4527, 0.2502], ["Pb", "2i", 0.1774, 0.1473, 0.8918], ["V", "2i", 0.3324, 0.944, 0.2486], ["V", "2i", 0.3427, 0.8391, 0.5501], ["Se", "2i", 0.3343, 0.6604, 0.9528], ["Se", "2i", 0.3427, 0.4048, 0.598], ["O", "2i", 0.1181, 0.751, 0.9234], ["O", "2i", 0.1237, 0.7316, 0.533], ["O", "2i", 0.1329, 0.7837, 0.2257], ["O", "2i", 0.231, 0.4008, 0.7462], ["O", "2i", 0.2573, 0.1222, 0.1796], ["O", "2i", 0.2658, 0.4688, 0.0361], ["O", "2i", 0.3324, 0.0218, 0.4339], ["O", "2i", 0.3691, 0.9756, 0.7072], ["O", "2i", 0.4456, 0.7005, 0.3703], ["O", "2i", 0.4508, 0.8193, 0.0911], ["O", "2i", 0.4659, 0.6326, 0.6232]], "relaxed_in": "AM05", "starting_structure": "a measured one from the Crystallography Open Database", "before_relaxation": {"space_group": "P-1", "cell": {"a": 6.832, "b": 7.181, "c": 9.857, "alpha": 96.03, "beta": 93.66, "gamma": 95.45}, "sites": [["Pb", "2i", 0.1366, 0.4492, 0.2531], ["Pb", "2i", 0.1778, 0.1435, 0.8967], ["V", "2i", 0.3343, 0.9421, 0.2479], ["V", "2i", 0.3427, 0.8411, 0.5517], ["Se", "2i", 0.3335, 0.6621, 0.953], ["Se", "2i", 0.3416, 0.403, 0.6021], ["O", "2i", 0.1173, 0.7511, 0.9223], ["O", "2i", 0.1202, 0.7345, 0.5298], ["O", "2i", 0.1332, 0.785, 0.2276], ["O", "2i", 0.2287, 0.3922, 0.7468], ["O", "2i", 0.2608, 0.1207, 0.175], ["O", "2i", 0.2685, 0.4733, 0.0389], ["O", "2i", 0.3345, 0.0283, 0.4327], ["O", "2i", 0.3615, 0.972, 0.7088], ["O", "2i", 0.4472, 0.7025, 0.3676], ["O", "2i", 0.451, 0.8193, 0.0872], ["O", "2i", 0.4632, 0.6279, 0.6275]]}}, "values": {"volume_Å3_per_atom": 14.23, "density_g_per_cm3": 5.84, "band_gap_eV": 2.45, "least_direct_gap_eV": 2.51, "magnetic_order": "none"}, "measured": ["Measured at an unlisted temperature: a = 6.832 Å, b = 7.181 Å, c = 9.857 Å, α = 96.03°, β = 93.66° and γ = 95.45° (Li et al., Inorganic Chemistry, 2010; COD 4315913). The relaxed volume is 1.3% larger. In the measured cell, the relaxed fractional coordinates put every atom within 0.07 Å of its measured place."], "notes_on_the_results": {"notes": ["Relaxed Pb₂V₂O₅(SeO₃)₂: space group P-1, 34 atoms in the primitive cell, 14.23 Å³ per atom, 5.84 g/cm³", "Neighbours: Pb1 has 6 O at 2.38 to 2.79 Å [2 more O at 3.14 to 3.18 Å]. Pb2 has 8 O (5 at 2.48 to 2.58 and 3 at 2.90 Å) [1 more O at 3.39 Å]. V1 has 6 O (5 at 1.64 to 2.08 and 1 at 2.41 Å) [VO₆ octahedron, uneven bonds, angles 71 to 103°]. V2 has 6 O at 1.62 to 2.35 Å [VO₆ octahedron, uneven bonds, angles 76 to 107°]. Se1 and Se2 have 3 O at 1.70 to 1.77 Å [SeO₃ trigonal pyramid]. O1 has 1 Se at 1.70 Å and 3 Pb (1 at 2.56 and 2 at 2.90 Å). O2 has 1 V at 1.62 Å. O3 has 1 V at 1.69 Å and 2 Pb at 2.42 and 2.49 Å. O4 has 1 Se at 1.70 Å and 2 Pb at 2.48 and 2.78 Å. O5 has 1 V at 1.64 Å and 2 Pb at 2.65 and 2.90 Å. O6 has 1 Se at 1.74 Å and 2 Pb at 2.38 and 2.57 Å. O7 has 3 V (1 at 1.85, 1 at 1.86 and 1 at 2.35 Å, the nearest two 117° apart). O8 has 2 V at 1.72 and 2.08 Å (107° apart) and 1 Pb at 2.58 Å. O9 has 1 Se at 1.74 Å, 2 V at 2.12 and 2.41 Å and 1 Pb at 2.79 Å. O10 has 1 Se at 1.77 Å, 1 V at 1.96 Å (Se–O–V 128°) and 1 Pb at 2.54 Å. O11 has 1 Se at 1.76 Å and 1 V at 1.97 Å (Se–O–V 119°). The shortest V–V distance is 3.07 Å, Pb–V 3.66 Å and Pb–Pb 3.98 Å.", "Elemental O couldn't be calculated in AM05, so there is no formation energy.", "Magnetism: no moments survive from a start with parallel spins.", "Band gap (AM05): 2.45 eV, indirect, from a point near k = (0.31, 0.07, −0.41) to a point near k = (−0.45, 0.39, 0.34). The least direct gap is 2.51 eV, at a point near k = (0.44, 0.33, 0.39). Spin–orbit coupling, which is left out, may narrow this gap. In our tests on 186 insulators with lead, pooled over methods from PBE and r²SCAN to hybrids and G₀W₀, it took 0.3 eV off the gap in the median, and up to 1.4. Here k is in the reciprocal axes of the conventional cell."]}, "run_times": {"this_calculation": ["The learned potential PET-OMat, first guess at the structure, which DFT may not use (34 atoms): 12 s on 4 vCPUs (AMD EPYC).", "VASP, AM05 single point, 2 runs (34 atoms): 4.4 min (48 k-points) and 57 min (12 k-points, spin-polarised, light settings) on 32 vCPUs.", "The learned potential PET-OMat, finite-difference Hessian to precondition DFT's relaxation (34 atoms): 18 s on 4 vCPUs (AMD EPYC).", "VASP, AM05 relaxation (34 atoms, 12 k-points, 4 steps): 8.3 min on 32 vCPUs (AMD EPYC).", "VASP, AM05 single point with band energies (34 atoms, 24 k-points, bands at 153 k-points): 32 min on 32 vCPUs (AMD EPYC).", "Together these used 54 vCPU-hours."]}}